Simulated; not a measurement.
{"property": "capture of carriers at a defect's level", "host": "cubic BN", "formula": "BN", "space_group": "F-43m", "defect": "an interstitial H", "symbol": "H_i", "level": "(+1/0)", "series": ["Capture at the levels of H_i in cubic BN", "Capture at the (+1/0) level of H_i in cubic BN, alone and with a neighbouring defect", "Capture at the (+1/0) level of interstitials in cubic BN", "Capture at the (+1/0) level of interstitial H, in several hosts"], "method": "Every value is calculated by DFT, and not measured, in our plane-wave PAW DFT code. Each is under its method's name: the screened hybrid HSE06; DD-r²SCAN, which is r²SCAN with a share of 1/ε∞ = 0.224 of unscreened exact exchange; the middle-range hybrid HISS; or plain r²SCAN, whose gap is too narrow. The cell has 216 sites, on r²SCAN's lattice, with one mean-value k-point and smooth cutoffs centred on 480 eV (HSE06 and HISS) and 510 eV (DD-r²SCAN and r²SCAN). Each charge's start came from a search of many sites, shapes and spins in r²SCAN and HSE06, on an earlier build. HSE06 relaxed those starts. To find two states that a downhill path joins, one charge's structure is then given the other charge and relaxed. Each method relaxed both states at those spins, and followed each along the line through the minima, with closed shells kept unpolarised. Lower electronic states were searched for at both minima's structures, and not at the other points. The points take a looser SCF tolerance than the default, which moved a test's energy by under 0.2 meV. Where the carrier leaves its orbital on the defect, the difference of the two curves is extended as a straight line. Levels have Kumagai and Oba's correction (Phys. Rev. B 89, 195205), and count from that method's own band edges. The ions beyond the cell are added, as a second vibration that a point charge displaces, to the relaxation energies, Huang–Rhys factors, light, barriers and cross-sections. Cross-sections follow Alkauskas, Yan and Van de Walle (Phys. Rev. B 90, 075202), on each method's anharmonic curves. All take HSE06's electron–phonon coupling with the bands within 26 meV of the edge, uncorrected for the cell's charge, and a point charge's Sommerfeld factor at HSE06's harmonic mean mass. That analysis is by our own code. There is no spin–orbit coupling, dispersion term, vibrational entropy or narrowing of the gap by vibrations.", "lab_check": {"result": "This kind missed most of the marks that were set before it was compared with measurements. Only its levels passed. The figures are HSE06's, mostly for Si, Ge and GaN, and no gate oxide or silicon nitride was checked.", "levels": "Passed in HSE06 and DD-r²SCAN, and missed in the other two. 55 of 57 were found, and missed by 0.13 eV on average (10% of the gap), and by up to 0.67. DD-r²SCAN's missed by 0.13, HISS's by 0.18 and r²SCAN's by 0.28. Differences within a host missed by 0.14 eV, which is 90% of their mean size, though those over 0.2 eV had the right sign in 93% of pairs. The only three in oxides (Ga₂O₃ and ZnO) were all about 0.4 eV too shallow (34 to 71% of their depth). HSE06's gaps of GaN and AlN are 8% too narrow, and the other hybrids' 5 to 16% too wide. Oxides' gaps may be further off.", "relaxation_energies": "Missed. 20 were too large by 0.17 eV on average (53% of the measured mean), as an offset and not a factor, and the other hybrids' were larger still. In GaN about 0.07 eV of that comes from how the measured ones are defined. Changes within a host were good to 28%, and those over 0.1 eV had the right sign in 96% of pairs. Ten phonon energies were 37% too low, largely as they leave out the ions beyond the cell.", "light": "Missed. All 16 energies were too low, by 0.45 eV on average (17%; DD-r²SCAN's missed by 12% and HISS's by 11%) and by up to 1.3 in ZnO, though changes over 0.2 eV within a host all had the right sign. Ten widths in GaN were within 11% on average, but their order was unreliable.", "cross_sections": "Missed badly. 30 of 44 got a value. The 16 that release under three times their relaxation energy were off by a median factor of 10, and by up to 10⁵. The other 14 were off by a median factor of about 6,000, and by up to 10¹⁰ or more, nearly all too low, as were all 7 at attractive centres.", "barriers": "Missed. The cross-sections' own had a value for only 11, which missed by 0.02 eV on average, or as much as their size. Of the 16 classical barriers on the curves, 8 were under 0.1 eV, and the rest were 0.12 to 2.3 eV. So a high barrier or a small cross-section here doesn't show that the real capture is slow."}, "known_error": "A random sample, of 69 levels of 25 defects, was repeated in HSE06 in a cell about twice as large, at one k-point. In gaps over 2 eV the levels moved by 0.3% of the gap on average, the relaxation energies by 1.5% of their mean and the barriers by 5% of theirs. In narrower gaps those were 1.3%, 7% and 27%, the last mostly in a few cases. Cross-sections typically moved under twofold, but at worst by over 10⁵ (in Ge). By the later, fuller set of those repeats, about one in nine distances between the minima, and one in seven Huang–Rhys factors, moved by 10% or more. Searching 26 crossings in all coordinates changed their barriers by about 20% of their mean, and lowered 5 by over 0.1 eV. In a small cell, VASP's HSE06 repeated 172 sums of the two relaxation energies to 0.3% of their mean in the wider gaps, and to 0.5% in the narrower. In one more it ended in another electronic state, and was 55% higher. A barrier that rests on an extended curve is rough. Searching 61 defects again, with three times the random moves, found a lower state at 7 of their 183 stable charges (4%).", "definitions": "Q is the mass-weighted distance along the straight line from the higher charge's minimum (x = 0) to the lower's (x = 1). A charge's relaxation energy is its energy at the other's structure above its own minimum. Its phonon energy is from the cell's curvature along Q about that minimum, and its Huang–Rhys factor counts the phonons in its relaxation. A barrier on the curves is the least classical energy at which the two states meet, with the carrier at its band's edge. Tunnelling or a crossing off the line can make a real activation energy far lower, and a repulsive centre's field adds to it. Marcus's is (released − λ)²/4λ, for the mean relaxation energy λ, where the two are within twofold. A capture is inverted if it releases more than the final charge's relaxation energy. Light's energies are vertical ones, between the level and that band's edge. They're given where they lie in the gap and both charges keep the carrier on the defect, and don't show that it glows. A width is at half height, for a Gaussian. It takes one vibration along the line for all those in the cell, and so is narrower than they would give wherever soft and stiff ones both take part. A cross-section is for direct capture by many phonons alone, into one final structure, and is the coefficient over √(3kT/m), with the density-of-states mass. It leaves out capture through excited or hydrogen-like states, other vibrations, Auger capture and light, so a real one can be far larger. The carrier is taken to be in its band, though many oxides trap holes by themselves. A host's atom between the sites, with an empty site beside it, has sometimes just swung aside by about 1 Å, with its bonds whole. A small v is a vacancy.", "band_gap_eV": {"HSE06": 5.79, "DD-r²SCAN": 6.68, "HISS": 6.65, "r²SCAN": 5.0}, "level_above_valence_band_eV": {"HSE06": 3.92, "DD-r²SCAN": 4.3, "HISS": 4.45, "r²SCAN": 3.24}, "distance_between_the_minima_u½Å": {"HSE06": 0.9, "DD-r²SCAN": 0.89, "HISS": 0.9, "r²SCAN": 0.86}, "longest_move_of_an_atom_Å": {"HSE06": 0.49, "DD-r²SCAN": 0.47, "HISS": 0.47, "r²SCAN": 0.46}, "part_of_each_relaxation_energy_from_ions_beyond_the_cell_eV": 0.15, "states": [{"charge": 1, "net_spin_μB": 0, "structure_in_HSE06": "One H lies between the sites, with 1 N at 1.00 Å. Of the host's other atoms, these have drawn apart: B–N from 1.56 to 2.20 Å.", "relaxation_energy_eV": {"HSE06": 0.76, "DD-r²SCAN": 0.85, "HISS": 0.94, "r²SCAN": 0.72}, "phonon_energy_meV": {"HSE06": 92, "DD-r²SCAN": 94, "HISS": 97, "r²SCAN": 90}, "Huang_Rhys_factor": {"HSE06": 7.6, "DD-r²SCAN": 8.3, "HISS": 9.1, "r²SCAN": 7.2}}, {"charge": 0, "net_spin_μB": 1, "structure_in_HSE06": "One H lies between the sites, with 1 N at 1.06 Å and 1 B at 1.29 Å. Of the host's other atoms, these have drawn apart: B–N from 1.56 to 2.35 Å.", "relaxation_energy_eV": {"HSE06": 0.98, "DD-r²SCAN": 1.03, "HISS": 1.05, "r²SCAN": 0.94}, "phonon_energy_meV": {"HSE06": 111, "DD-r²SCAN": 111, "HISS": 111, "r²SCAN": 111}, "Huang_Rhys_factor": {"HSE06": 8.4, "DD-r²SCAN": 8.9, "HISS": 9.1, "r²SCAN": 8.1}}], "electron_capture": {"reaction": "H_i(+1) + e⁻ → H_i(0)", "centre": "attractive", "energy_released_eV": {"HSE06": 1.87, "DD-r²SCAN": 2.38, "HISS": 2.2, "r²SCAN": 1.75}, "barrier_rests_on_an_extended_curve_in": "HSE06, DD-r²SCAN and r²SCAN", "Marcus's_barrier_eV": {"HSE06": 0.28, "DD-r²SCAN": 0.55, "HISS": 0.36, "r²SCAN": 0.26}, "emitted_light_eV": {"HSE06": 0.89, "DD-r²SCAN": 1.35, "HISS": 1.15, "r²SCAN": 0.81}, "its_width_at_0_K_eV": {"HSE06": 0.66, "DD-r²SCAN": 0.69, "HISS": 0.69}, "absorbed_light_that_frees_the_carrier_eV": {"HSE06": 2.63, "DD-r²SCAN": 3.23, "HISS": 3.14, "r²SCAN": 2.47}, "direct_multiphonon_cross_section_at_300_K_cm²": {"HSE06": 1.2e-14, "DD-r²SCAN": 2.9e-16, "HISS": 1.7e-15, "r²SCAN": 3e-14}, "its_range_among_the_hybrids_in_decades": 1.6, "in_HSE06": {"coupling_eV_per_u½Å": 0.24, "coupling_taken_at": "H_i(0)", "Sommerfeld_factor_at_300_K": 14.0, "coefficient_at_300_K_cm³_per_s": 2.2e-07, "cross_section_cm²": {"150 K": 2.2e-14, "450 K": 9.4e-15}, "its_activation_energy_near_300_K_eV": -0.02}}, "hole_capture": {"reaction": "H_i(0) + h⁺ → H_i(+1)", "centre": "neutral", "energy_released_eV": {"HSE06": 3.92, "DD-r²SCAN": 4.3, "HISS": 4.45, "r²SCAN": 3.24}, "barrier_on_the_curves_eV": {"HSE06": "over 2.5", "DD-r²SCAN": "over 2.5", "HISS": "over 2.5", "r²SCAN": "over 2.5"}, "Marcus's_barrier_eV": {"HSE06": "over 2.5", "DD-r²SCAN": "over 2.5", "HISS": "over 2.5", "r²SCAN": 1.75}, "emitted_light_eV": {"HSE06": 3.16, "DD-r²SCAN": 3.45, "HISS": 3.52, "r²SCAN": 2.52}, "its_width_at_0_K_eV": {"HSE06": 0.58, "DD-r²SCAN": 0.63, "HISS": 0.67, "r²SCAN": 0.57}, "absorbed_light_that_frees_the_carrier_eV": {"HSE06": 4.9, "DD-r²SCAN": 5.33, "HISS": 5.5, "r²SCAN": 4.19}, "doubts_on_the_cross_section": "In HSE06 the capture releases over three times its relaxation energy, where one vibration gives far too little, and other routes usually take over.", "direct_multiphonon_cross_section_at_300_K_cm²": {"HSE06": "under 1e-24", "DD-r²SCAN": "under 1e-24", "HISS": "under 1e-24", "r²SCAN": "under 1e-24"}, "in_HSE06": {"coupling_eV_per_u½Å": 0.0064, "coupling_taken_at": "H_i(+1)", "Sommerfeld_factor_at_300_K": 1.0}}, "agreement_between_methods": {"the_level_lies": {"in the gap's upper half": "HSE06, DD-r²SCAN, HISS and r²SCAN"}, "the_lower_barrier_on_the_curves_is": {"the electron's": "HSE06, DD-r²SCAN, HISS and r²SCAN"}, "the_electron's_capture_is": {"inverted": "HSE06, DD-r²SCAN, HISS and r²SCAN"}, "the_hole's_capture_is": {"inverted": "HSE06, DD-r²SCAN, HISS and r²SCAN"}, "range_of_λ_among_the_hybrids_as_percent_of_its_mean": 13}, "atoms_in_HSE06": {"orbital_that_takes_the_carrier": "By Löwdin's projections at x = 0.4 and one k-point, which can make like atoms differ, it has 50% on B1 (mostly p) and 14% on N1 (mostly p), and 3% on the half of the atoms that is furthest from the defect.", "bonds_and_near_distances_that_change_most_Å_from_+1_to_0": ["B1–H1 1.414 → 1.292", "N1–H1 1.001 → 1.060", "N2–B5 1.593 → 1.540", "B7–N4 1.593 → 1.540", "N3–B6 1.593 → 1.540", "B1–N4 1.463 → 1.511"], "columns": "atom | place at x = 0, in Å from the defect's middle | move to x = 1, in Å | moments at x = 0 and 1, in μB | Bader charges likewise", "nearest_atoms": ["H1 | 0.00 0.00 0.00 | 0.16 -0.43 0.16 | 0.00 0.08 | 0.28 0.19", "N1 | 0.70 0.15 0.70 | 0.07 0.03 0.08 | 0.00 0.18 | -1.80 -1.93", "B1 | -0.54 -1.19 -0.54 | -0.04 0.01 -0.04 | 0.00 0.32 | 2.25 1.77", "N2 | -1.23 -0.04 -1.23 | -0.04 0.02 -0.04 | 0.00 0.04 | -2.23 -2.26", "B2 | 1.56 0.97 -0.30 | -0.02 -0.01 0.02 | 0.00 0.01 | 2.25 2.25", "B3 | -0.30 0.97 1.56 | 0.02 -0.01 -0.02 | 0.00 0.01 | 2.25 2.25", "N3 | 0.57 -1.84 -1.24 | 0.00 -0.03 -0.04 | 0.00 0.04 | -2.25 -2.26", "N4 | -1.24 -1.84 0.57 | -0.04 -0.03 0.00 | 0.00 0.04 | -2.25 -2.26", "B4 | 1.51 -0.92 1.51 | 0.03 0.04 0.03 | 0.00 0.01 | 2.25 2.25", "B5 | -2.16 -0.94 -2.16 | 0.00 0.02 0.00 | 0.00 0.02 | 2.24 2.24", "B6 | -0.34 -2.76 -2.17 | 0.01 0.01 0.01 | 0.00 0.02 | 2.23 2.24", "B7 | -2.17 -2.76 -0.34 | 0.01 0.01 0.01 | 0.00 0.02 | 2.23 2.24"]}, "curves_in_HSE06": {"columns": "x | Q in u½Å | the cell's energy in eV above its own minimum, of H_i(+1) | of H_i(0). Brackets mark a point that the curve leaves out, as one charge's electrons are changing their state there or before it, and a dash one that wasn't obtained.", "points": ["-1.51 | -1.35 | 2.547 | –", "-1.11 | -1.00 | 1.390 | (3.155)", "-0.76 | -0.69 | 0.625 | (2.234)", "-0.45 | -0.40 | 0.194 | 1.556", "0.00 | 0.00 | 0.000 | 0.831", "0.20 | 0.18 | 0.029 | 0.571", "0.40 | 0.36 | 0.108 | 0.347", "0.60 | 0.54 | 0.229 | 0.167", "0.80 | 0.72 | 0.395 | 0.045", "1.00 | 0.90 | 0.612 | 0.000", "1.36 | 1.22 | 1.176 | 0.167", "1.68 | 1.50 | 1.891 | 0.611", "2.01 | 1.81 | 2.906 | 1.392", "2.38 | 2.14 | 4.306 | 2.569"]}, "host_crystal": {"primitive_cell_Å": ["1.8049 -1.8049 0.0000", "-1.8049 0.0000 -1.8049", "1.8049 1.8049 0.0000"], "supercell_matrix": [[-3, 0, 3], [-3, 0, -3], [-3, -6, -3]], "nearest_image_Å": 10.8, "means_over_directions_in_r²SCAN": {"optical_permittivity": 4.46, "static_permittivity": 6.93, "mean_longitudinal_optical_phonon_meV": 161}, "masses_of_one_band_and_valley_in_HSE06": {"electron": {"density_of_states": 0.41, "harmonic_mean": 0.37}, "hole": {"density_of_states": 1.0, "harmonic_mean": 0.49}}}, "run_times": ["HSE06 relaxation and search for lower electronic states in our DFT code, 3 runs (217 atoms): 16 to 19 s each on one H100.", "HSE06 in our DFT code: both charges' relaxations, the points of both curves, and the searches for lower electronic states (217 atoms): 128 s on one H100.", "HSE06 relaxation of the perfect supercell, and band edges in the primitive cell, in our DFT code (216 atoms): 10 s on one H100.", "HSE06 electron–phonon couplings with the band edges in our DFT code (217 atoms): 85 s on one H100.", "DD-r²SCAN in our DFT code: both charges' relaxations, the points of both curves, and the searches for lower electronic states (217 atoms): 132 s on one H100.", "DD-r²SCAN relaxation of the perfect supercell, and band edges in the primitive cell, in our DFT code (216 atoms): 12 s on one H100.", "HISS in our DFT code: both charges' relaxations, the points of both curves, and the searches for lower electronic states (217 atoms): 151 s on one H100.", "HISS relaxation of the perfect supercell, and band edges in the primitive cell, in our DFT code (216 atoms): 22 s on one H100.", "r²SCAN in our DFT code: both charges' relaxations, the points of both curves, and the searches for lower electronic states (217 atoms): 390 s on 32 vCPUs (AMD EPYC 9755).", "r²SCAN relaxation of the perfect supercell, and band edges in the primitive cell, in our DFT code (216 atoms): 12 s on 32 vCPUs (AMD EPYC 9755)."]}